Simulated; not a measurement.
{"formula": "ZrTiAl2", "space_group": "P4/mmm", "property": "magnetic ground state among collinear orders", "method": {"name": "r²SCAN", "program": "dft", "known_error": "On metals with no moment on V to Ni or in an f shell in our tests, it told rightly whether a magnet has a net moment or is an antiferromagnet in 4 of 7, gave moments to 7 of 18 that have no magnetic order, and made weak magnets' moments several times too large. Its competing phases and elements may have used any of our builds. Put on one zero, their energies agreed within 0.13 meV per atom in nine of ten, but about one magnetic run in fifty ended in another state."}, "notes": ["The moments are spins alone, and a site's is that within a sphere whose radius is about 0.4 of its atom's shortest bond.", "r²SCAN can give a metal moments that are too large, or that the real one lacks, and can choose the wrong order."], "caution": "Some of these results are doubtful; see the notes after them.", "values": {"magnetic_order": "antiferromagnetic", "kind_of_order_is_decided_in_this_method": true, "net_moment_μB_per_formula_unit": 0.0, "site_moments_μB": {"Ti": [0.83, -0.83]}, "list_of_orders": [{"order": "the ground state's order (spins opposed in half of the Ti–Ti pairs at 4.12 Å and all at 4.17 Å)", "energy_meV_per_magnetic_atom": -44}, {"order": "spins opposed in half of the Ti–Ti pairs at 4.12 Å and none at 4.17 Å (0.6 μB on Ti)", "energy_meV_per_magnetic_atom": -28}, {"order": "spins opposed in none of the Ti–Ti pairs at 4.12 Å and all at 4.17 Å", "energy_meV_per_magnetic_atom": -8.3}, {"order": "spins opposed in all of the Ti–Ti pairs at 4.12 Å and all at 4.17 Å (0.4 μB on Ti)", "energy_meV_per_magnetic_atom": -3.5}, {"order": "parallel spins (0.3 μB on Ti)", "energy_meV_per_magnetic_atom": 0}]}, "structure": {"cell": {"a": 4.113, "c": 4.205}, "sites": [["Zr", "1a", 0, 0, 0], ["Ti", "1c", 0.5, 0.5, 0], ["Al", "2e", 0, 0.5, 0.5]], "relaxed_in": "r²SCAN", "starting_structure": "a calculated one from the Alexandria database"}, "ground_state": {"method": "r²SCAN", "program": "dft", "energy_above_hull_meV_per_atom": 30}, "notes_on_the_results": {"notes": ["By their coarse meshes of k-points, the list's energies can be several meV off.", "Spins are opposed in half of the Ti–Ti pairs at 4.11 Å and in all at 4.21 Å. The spins form alternating (101) layers, 2.9 Å apart.", "This is the lowest state found from eight collinear starts. The list's distances and energies, per Ti, are from rougher runs with fewer k-points, on the structure relaxed from parallel spins. With the two compared states relaxed and with the full k-points, this state lies 45 meV per Ti below parallel spins.", "In its magnetic order, a distortion strains the crystal by up to 0.2%, which is averaged out in the structure that is given."]}}